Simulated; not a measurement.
{"formula": "Ti2SnC", "space_group": "P6_3/mmc", "property": "optical response and colour of a metal", "method": {"name": "r²SCAN", "program": "dft", "known_error": "In our tests on 21 metals, its reflectance near 633 nm missed the measured one by 4 percentage points in the median, but by 19 to 28 in copper, TiN and AuAl₂, and in an earlier test by 38 in VN."}, "notes": ["The spectrum is that of independent particles, without local fields or spin–orbit coupling. The free electrons' damping isn't calculated, but taken as 0.1 eV. The transitions between bands are smeared by 0.1 eV, and their lifetimes, which would smooth peaks and dips, are left out.", "A reflectance is a flat surface's at normal incidence, and the colour is that of its mirror reflection in daylight. They and ε are means over polarisations. The film is free-standing and has that mean ε, and the sunlight is AM1.5G. The sphere is far smaller than the wavelength, and a value for a range is a mean over photon energy.", "The lowest plasmon is taken as the first energy at which ε₁ rises through zero with an ε₂ under 2, or under 5 if that zero is sharp. The strongest peak of energy loss can lie far higher. Over 8 eV ε₁ often grazes zero, so the plasmon can be many eV wide, and another zero could have counted. Its energy hasn't been tested against measurement."], "values": {"unscreened_plasma_energy_of_free_electrons_eV": 4.63, "least_unscreened_plasma_energy_over_polarisations_eV": 3.27, "polarisation_of_plasmon_and_onset": "across c", "lowest_plasmon_eV": 16.18, "interband_onset_eV": null, "reflectance_percent": {"450 nm": 48, "550 nm": 48, "633 nm": 46, "650 nm": 47}, "permittivity_at_633_nm": {"ε1": 6.0, "ε2": 18}, "interband_ε2": {"0.5 eV": 29, "0.75 eV": 43, "1 eV": 22, "1.25 eV": 17, "1.5 eV": 17, "2 eV": 17, "3 eV": 14, "5 eV": 12}, "colour_CIELAB": {"L*": 75, "a*": -2, "b*": 0, "C*": 2}, "sunlight_absorbed_by_an_opaque_piece_percent": 47, "daylight_through_a_10_nm_film_percent": 25, "width_of_hyperbolic_range_eV": 0.0, "absorption_of_a_small_sphere_in_water_um2_per_um3": {"400 to 700 nm": 13, "700 to 1350 nm": 6.6}, "mean_interband_ε2_from_800_to_2500_nm": 26}, "structure": {"cell": {"a": 3.164, "c": 13.738}, "sites": [["Ti", "4f", "1/3", "2/3", 0.5809], ["Sn", "2c", "1/3", "2/3", 0.25], ["C", "2a", 0, 0, 0]], "relaxed_in": "r²SCAN", "starting_structure": "a calculated one from the Materials Project"}, "ground_state": {"method": "r²SCAN", "program": "dft", "energy_above_hull_meV_per_atom": 0, "magnetic_order": "none"}, "notes_on_the_results": {"notes": ["The free electrons' plasma energy is 4.63 eV (5.2 across c and 3.3 along c). The plasmon is given for light polarised across c, where the crystal conducts best. That polarisation's ε₁ first rises through zero at 1.31 eV, but with an ε₂ of 17 that is too damped to count as a plasmon. The lowest zero that is sharp, or has little loss, is the plasmon at 16.18 eV.", "Up to 8 eV, the mean ε₂ of the transitions between bands has local peaks of 43 at 0.7 eV, 20 at 3.6 eV, 14 at 5.2 eV and 8.8 at 6.7 eV. For light polarised across c, the ε₂ of the transitions between bands is already over 1 at 0.3 eV, the lowest energy that is looked at, so no onset is given. A clear window, in which it stays under 1 just above the plasmon, is looked for only where the plasmon lies under 5 eV.", "At 633 nm, by axis, ε is 6.6 + 21i across c and 4.8 + 11i along c. Depending on the polarisation, it reflects 50% across c and 38% along c, a contrast of 12 points.", "The absorption of a small sphere of it in water has no strong, clear peak between 0.5 and 5 eV, but rises to 42 μm² per μm³ by 5 eV. The sphere's plasmon needs ε₁ near −3.5 and a small ε₂.", "From 3.62 eV to 5.17 eV, ε₁ is negative for one polarisation and positive for another, and that is the widest of several such stretches. But to count as hyperbolic it has to be larger in size than ε₂ in both, and no such range is 0.05 eV wide. Within that stretch it comes nearest at 4.87 eV, where ε is −3.4 + 10i across c and 4.0 + 12i along c."]}, "run_times": {"this_property": ["r²SCAN single point with independent-particle optics (8 atoms, 784 k-points, 57 empty bands): 5.3 min on 4 vCPUs (AMD EPYC)."]}}